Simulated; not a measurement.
{"formula": "CHLiO2", "space_group": "C2/c", "property": "effective masses", "method": {"name": "r²SCAN+rVV10 without spin–orbit coupling or phonons, as the bare bands' conductivity masses, averaged over each edge's carriers at 300 K", "program": "The DFT code and BoltzTraP2 26.3.1"}, "notes": ["A carrier's mass is the harmonic mean over directions.", "The distance to the next band is the least at one k-point, among the states within 0.1 eV of the edge.", "A density-of-states mass gives the effective density of states at 300 K, and can lie under the conductivity mass where a band isn't parabolic.", "Values are capped at 50 mₑ. A heavier mass is only rough, and the interpolation's noise can make it far too light.", "Coordinates of k are in the reciprocal axes of the conventional cell.", "The remaining notes are on the crystal's structure and ground state.", "The gap in r²SCAN+rVV10 is typically 20 to 30% too narrow, by our tests."], "caution": "Some of these results are doubtful; see the notes after them.", "values": {"electron_mass_mₑ": 5.2, "electron_masses_by_direction_mₑ": {"along b": 4.3, "at 15° from [10−1]": 4.7, "at 9° from [101]": 7.4}, "electron_density_of_states_mass_mₑ": 4.0, "effective_density_of_conduction_states_at_300_K_per_cm3": 2e+20, "conduction_bottom_at": "Γ", "distance_to_the_next_conduction_band_eV": 0.0, "hole_mass_mₑ": 24, "hole_masses_by_direction_mₑ": {"at 12° from the normal to the ab plane": 12, "at 12° from a": 38, "along b": "over 50"}, "hole_density_of_states_mass_mₑ": 14, "effective_density_of_valence_states_at_300_K_per_cm3": 1.3e+21, "valence_top_at": "zone-boundary point k = (0, 1, 0)", "distance_to_the_next_valence_band_eV": 0.0}, "structure": {"cell": {"a": 11.909, "b": 11.904, "c": 13.282, "beta": 99.79}, "sites": [["Li", "8f", 0.0024, 0.1699, 0.0049], ["Li", "8f", 0.0055, 0.4047, 0.9112], ["Li", "8f", 0.0826, 0.024, 0.158], ["Li", "8f", 0.1669, 0.4434, 0.7501], ["H", "8f", 0.0734, 0.2965, 0.1871], ["H", "8f", 0.1657, 0.1795, 0.7665], ["H", "8f", 0.2311, 0.1166, 0.4248], ["H", "8f", 0.2322, 0.3597, 0.0324], ["C", "8f", 0.0516, 0.3616, 0.1274], ["C", "8f", 0.1111, 0.2086, 0.6954], ["C", "8f", 0.1588, 0.0884, 0.3666], ["C", "8f", 0.2514, 0.1076, 0.0417], ["O", "8f", 0.0097, 0.3284, 0.0393], ["O", "8f", 0.0607, 0.0971, 0.3878], ["O", "8f", 0.0685, 0.1343, 0.6331], ["O", "8f", 0.0713, 0.462, 0.1528], ["O", "8f", 0.0962, 0.312, 0.6836], ["O", "8f", 0.1499, 0.1045, 0.0551], ["O", "8f", 0.1635, 0.4233, 0.8949], ["O", "8f", 0.1821, 0.0506, 0.2843]], "relaxed_in": "r²SCAN+rVV10", "starting_structure": "a measured one from the Crystallography Open Database"}, "ground_state": {"method": "r²SCAN+rVV10", "program": "dft", "energy_above_hull_meV_per_atom": 127, "magnetic_order": "none"}, "notes_on_the_results": {"notes": ["The valence band comes within 0.02 eV of its top at Γ too.", "Holes, whose edge lies at the zone-boundary point k = (0, 1, 0): 11.6 mₑ at 12° from the normal to the ab plane, 37.6 at 12° from a and 74 along b, with a harmonic mean of 23.8. Their band comes within 0.02 eV of that edge at Γ, where the gap counts as direct. Their density-of-states mass, with all bands and valleys, is 14.2 mₑ. At the edge's own wavevector, the next band lies 0.07 eV lower. Among the states within 0.1 eV of the edge, that vertical distance falls to zero.", "HSE06 puts a band edge in another valley, so the masses may differ from these."], "on_the_method": {"known_error": "We have no test on bands as narrow as its electrons' and holes', whose masses depend strongly on the functional, and whose real carriers often hop as small polarons."}}, "run_times": {"this_property": ["r²SCAN+rVV10 single point with band energies, 5 runs (80 atoms, 12 k-points): from 18 s (bands at 23 k-points) to 2.1 min (bands at 320 k-points) on 16 vCPUs (AMD EPYC), summing to 5.9 min.", "BoltzTraP2, band interpolation and Boltzmann transport (80 atoms, 35 bands, 215 irreducible k-points): 6 s on 4 vCPUs (AMD EPYC).", "Together these used 95 vCPU-minutes."]}}